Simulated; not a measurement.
{"formula": "LiLaNpO5", "space_group": "C2/c", "property": "Mössbauer parameters", "of": {"nucleus": "237Np"}, "method": {"name": "r²SCAN", "program": "dft", "known_error": "In our tests its isomer shifts missed 6 measured ones by 6 mm/s on average, of a range of 92."}, "notes": ["The parameters are for atoms at rest. They are calculated with harder PAW data than usual. Velocities are for the γ ray of 59.54 keV. They are calculated without the U, on the structure and in the magnetic order that r²SCAN+U gave. The coupling is eQVzz, for the ground level's tabulated quadrupole moment Q of +3886 mb (Stone, IAEA, INDC(NDS)-0833, 2021).", "The isomer shift is against NpAl₂, from the density at the nucleus by a straight line that is fitted to the measured shifts of 6 sites. So few sites, of which only one is in a metal, make the known error itself unsure. The one of Np(VI) was missed by 16 mm/s when it was left out of the fit. We haven't compared this nucleus's calculated couplings with measured ones.", "Spin–orbit coupling is left out, which can move the gradients at and beside Np. In our tests it moved some heavy elements' by next to nothing, and Bi's in Bi₂Se₃ by over half.", "The gradients are those of the magnetic state, whose order, uneven filling of the orbitals or slight distortion can give a site a gradient or an asymmetry that the structure's symmetry forbids.", "The line was fitted to shifts from −57 to +35 mm/s, so one outside that range may be further off.", "The remaining notes are on the crystal's structure and ground state.", "The ground state's moments on neptunium are the spins alone, without the orbital moments that spin–orbit coupling brings. The real moments on neptunium, and their order, may be quite different, or they may vanish.", "With spin–orbit coupling a gap in r²SCAN+U is usually too narrow, so it needn't be nearer the real one than the gap without.", "r²SCAN+U can choose the wrong magnetic order, or give one to a crystal that really has none."], "caution": "The crystal's structure or ground state is in some doubt; see the notes after the results.", "structure": {"cell": {"a": 6.884, "b": 9.516, "c": 8.05, "beta": 116.66}, "sites": [["Li", "4e", 0, 0.0629, 0.25], ["La", "4e", 0, 0.4182, 0.25], ["Np", "4c", 0.25, 0.25, 0], ["O", "4e", 0, 0.6657, 0.25], ["O", "8f", 0.0298, 0.2063, 0.0866], ["O", "8f", 0.2425, 0.4496, 0.0962]], "relaxed_in": "r²SCAN+U (U = 1 eV on Np)", "starting_structure": "a calculated one from the Alexandria database"}, "values": {"sites": {"Np": {"isomer_shift_mm_per_s": -63, "quadrupole_coupling_mm_per_s": null}}}, "ground_state": {"method": "r²SCAN+U", "program": "dft", "energy_above_hull_meV_per_atom": 42, "magnetic_order": "antiferromagnetic"}, "notes_on_the_results": {"notes": ["At Np the calculation gives a quadrupole coupling eQVzz of −97.10 mm/s, from Vzz = −49.6 at 74° to its shortest bond (to O) and η = 0.49, with Vzz in 10²¹ V/m².", "No quadrupole coupling is given as a value, since the f shell may be partly filled, and this calculation can't be relied on for which of its orbitals are filled.", "No hyperfine field is given, since at Np it usually comes mostly from the 5f electrons' orbital moment, which needs spin–orbit coupling.", "The remaining notes are on the crystal's structure and ground state.", "The electrons with a U may settle in several states, and this is the lowest that a search found in this cell."]}, "run_times": {"this_property": ["r²SCAN single point, 2 runs (16 atoms, spin-polarised): 19 s (45 k-points) and 49 s (180 k-points) on 16 vCPUs (Intel Xeon).", "r²SCAN single point with electric field gradients (16 atoms, 180 k-points, spin-polarised, 800 eV cutoff): 2.2 min on 16 vCPUs (Intel Xeon).", "Together these used 53 vCPU-minutes."]}}